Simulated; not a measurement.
{"formula": "YMo2Al4", "space_group": "I4/mmm", "property": "electric field gradients and quadrupole couplings", "method": {"name": "r²SCAN", "program": "dft", "known_error": "In our tests on 74 crystals, 83 quadrupole couplings of various elements lay typically 10% from the measured ones, and within 25% four times in five, though small ones can be far off."}, "notes": ["The gradients are for atoms at rest. Vzz is the tensor's principal value of largest size. A coupling is the size of eQVzz/h, for the isotope's tabulated quadrupole moment Q (Stone, IAEA, INDC(NDS)-0833, 2021)."], "caution": "Some of these results are doubtful; see the notes after them.", "values": {"sites": {"Y": {"Vzz_1e21_V_per_m2": 1.75, "asymmetry": 0.0}, "Mo": {"Vzz_1e21_V_per_m2": -11.1, "asymmetry": 0.0, "isotope": "95Mo", "quadrupole_coupling_size_MHz": 5.92, "highest_NQR_line_MHz": 1.77}, "Al": {"Vzz_1e21_V_per_m2": -2.94, "asymmetry": 0.28, "Vzz_axis": "at right angles to c", "isotope": "27Al", "quadrupole_coupling_size_MHz": 10.4, "highest_NQR_line_MHz": 3.08}}}, "structure": {"cell": {"a": 6.717, "c": 5.337}, "sites": [["Y", "2a", 0, 0, 0], ["Mo", "4d", 0, 0.5, 0.25], ["Al", "8h", 0.306, 0.306, 0]], "relaxed_in": "r²SCAN", "starting_structure": "a calculated one, made by putting other elements into a structure from the Materials Project or the Crystallography Open Database and relaxing it with the learned potential PET-OMat"}, "ground_state": {"method": "r²SCAN", "program": "dft", "energy_above_hull_meV_per_atom": 9, "magnetic_order": "none"}, "notes_on_the_results": {"notes": ["By Löwdin's projections, Al's p orbital along the axis of Vzz holds 0.85 electrons, and the two across it 0.72 each on average. These counts move charge from anions to cations, so they compare only between sites with like neighbours, and to about 0.03 electron. In our tests an imbalance of under 0.2 electron followed the gradient poorly.", "At Y and Mo, a coarser mesh of k-points may change the gradient by up to a quarter, or by 0.04 × 10²¹ V/m² where it is small."]}, "run_times": {"this_property": ["r²SCAN single point with electric field gradients (7 atoms, 15×15×15 k-mesh): 8 s on 16 vCPUs (AMD EPYC).", "r²SCAN single point with electric field gradients (7 atoms, 1,536 k-points): 11 s on 4 vCPUs (AMD EPYC).", "r²SCAN single point (7 atoms, 9×9×9 k-mesh): 7 s on 4 vCPUs (AMD EPYC).", "Together these used 3.3 vCPU-minutes."]}}